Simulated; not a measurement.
{"material": "Pt(111) on Ta-ended TaB₂(0001) (aluminium diboride structure)", "family": "metal films on ceramics with which they would react", "design": {"metal": "Pt(111)", "substrate": "TaB2(0001):Ta"}, "interface": "Pt(111) on Ta-ended TaB₂(0001) (aluminium diboride structure)", "metal_structure": "fcc", "model": "A clean film on a clean face, at 0 K. It is strained to a common cell with at least six of its atoms to a layer, and never to a smaller one or a multiple of that, even where the two lattices match, so it usually meets the face at many different sites. The work of adhesion is the work to part them, or twice the metal's surface energy if that is less. The contact angle follows from it by the Young–Dupré equation.", "method": "r²SCAN+rVV10 with PAW at 450 eV, in the DFT code. The learned potential PET-MAD searched for the face's reconstruction and the film's placing, and DFT relaxed the lowest that it found, with the ceramic's lower half held and the film's outer layers rigid. There is no dipole correction. Each material's crystal and surface energy, and an insulator's band edges, were calculated once beforehand, and aren't among this design's timed runs.", "check_against_measurements": {"summary": "This method failed its check. On 45 pairs that would react, changes in the work of adhesion were 1.3 J/m² from those of liquid drops, mostly read at second hand, where 0.45 was allowed and predicting none gives 0.94. Under half of the large changes had the right sign. The drops' works were divided by 0.78, for temperature. A real drop lies on the products of its reaction, while this film lies on the unreacted crystal. The angle was not scored, and the height and any barrier are unchecked.", "properties": {}}, "work_of_adhesion_J_per_m2": 4.2, "work_to_part_J_per_m2": 6.04, "work_to_part_before_sides_relax_J_per_m2": 6.27, "work_to_part_by_PET_MAD_J_per_m2": 4.93, "given_back_as_sides_relax_J_per_m2": {"film": 0.13, "ceramic": 0.09}, "contact_angle_degrees": 0, "metal_surface_energy_J_per_m2": 2.1, "ceramic_surface_energy_mean_of_both_faces_J_per_m2": 2.98, "first_layer_above_highest_ceramic_atom_angstrom": 2.25, "first_layer_to_nearest_ceramic_atom": {"Pt–B": {"least_angstrom": 3.74, "mean_angstrom": 3.95, "film_atoms": 9, "film_atoms_near_the_least": 8, "near_means_within_angstrom": 0.35}, "Pt–Ta": {"least_angstrom": 2.5, "mean_angstrom": 2.59, "film_atoms": 9, "film_atoms_near_the_least": 9, "near_means_within_angstrom": 0.35}}, "in_the_top_angstrom_of_a_cell_of_the_bare_face": "1 Ta", "area_angstrom2": 57.7, "film_principal_strains": [-0.0195, -0.0195], "angle_as_laid_between_film_shortest_in_plane_bond_and_face_shortest_repeat_degrees": 19.1, "k_mesh": [4, 4, 1], "structure_relaxed_by_PET_MAD": {"cell_angstrom": [[-6.172, -5.346, 0.0], [1.543, -8.018, 0.0], [0.0, 0.0, 28.543]], "elements": ["B", "B", "B", "B", "B", "B", "B", "B", "B", "B", "B", "B", "B", "B", "Ta", "Ta", "Ta", "Ta", "Ta", "Ta", "Ta", "B", "B", "B", "B", "B", "B", "B", "B", "B", "B", "B", "B", "B", "B", "Ta", "Ta", "Ta", "Ta", "Ta", "Ta", "Ta", "B", "B", "B", "B", "B", "B", "B", "B", "B", "B", "B", "B", "B", "B", "Ta", "Ta", "Ta", "Ta", "Ta", "Ta", "Ta", "Pt", "Pt", "Pt", "Pt", "Pt", "Pt", "Pt", "Pt", "Pt", "Pt", "Pt", "Pt", "Pt", "Pt", "Pt", "Pt", "Pt", "Pt", "Pt", "Pt", "Pt", "Pt", "Pt", "Pt", "Pt", "Pt", "Pt", "Pt", "Pt", "Pt", "Pt", "Pt", "Pt", "Pt", "Pt", "Pt"], "positions_angstrom": [[-3.087, -8.909, 5.5], [-4.63, -6.236, 5.5], [-1.544, -6.236, 5.5], [-3.087, -3.564, 5.5], [-0.0, -3.564, 5.5], [-0.0, -8.909, 5.5], [-4.63, -11.582, 5.5], [-1.543, -9.8, 5.5], [-3.086, -7.128, 5.5], [0.0, -7.128, 5.5], [-1.543, -4.455, 5.5], [-4.629, -9.8, 5.5], [0.0, -1.782, 5.5], [-4.629, -4.455, 5.5], [-3.086, -10.691, 7.149], [-4.629, -8.018, 7.149], [-1.543, -8.018, 7.149], [-3.086, -5.346, 7.149], [0.0, -5.346, 7.149], [-1.543, -2.673, 7.149], [-0.0, -0.0, 7.149], [-3.086, -8.909, 8.772], [-4.629, -6.236, 8.772], [-1.543, -6.236, 8.772], [-3.086, -3.564, 8.772], [0.0, -3.564, 8.772], [0.0, -8.909, 8.772], [-4.629, -11.582, 8.772], [-1.543, -9.8, 8.772], [-3.086, -7.127, 8.772], [-0.0, -7.127, 8.772], [-1.543, -4.455, 8.772], [-4.629, -9.8, 8.772], [-0.0, -1.782, 8.772], [-4.629, -4.455, 8.772], [-3.089, -10.686, 10.433], [-4.634, -8.019, 10.433], [-1.538, -8.017, 10.433], [-3.083, -5.348, 10.433], [0.002, -5.345, 10.421], [-1.544, -2.677, 10.433], [0.003, 0.005, 10.433], [-3.091, -8.896, 12.085], [-4.629, -6.236, 12.063], [-1.537, -6.24, 12.08], [-3.093, -3.571, 12.085], [-0.006, -3.565, 12.085], [0.012, -8.91, 12.084], [-4.626, -11.573, 12.083], [-1.543, -9.798, 12.062], [-3.083, -7.135, 12.086], [0.008, -7.123, 12.081], [-1.543, -4.46, 12.083], [-4.635, -9.792, 12.085], [-0.011, -1.779, 12.085], [-4.622, -4.443, 12.086], [-3.081, -10.64, 13.665], [-4.669, -7.99, 13.671], [-1.502, -8.039, 13.661], [-3.085, -5.389, 13.667], [0.001, -5.35, 13.698], [-1.584, -2.693, 13.664], [1.586, -7.997, 13.666], [-2.086, -7.009, 15.952], [-2.511, -4.338, 15.951], [-1.528, -9.766, 15.83], [0.016, -5.297, 16.171], [-0.41, -2.625, 15.956], [0.434, -7.974, 15.962], [-4.051, -8.947, 15.971], [-4.614, -6.202, 15.831], [-3.631, -11.625, 15.969], [-2.553, -8.577, 18.375], [-3.086, -5.896, 18.386], [-2.043, -11.249, 18.371], [-0.516, -6.808, 18.455], [-1.02, -4.102, 18.456], [0.012, -9.47, 18.371], [-4.595, -10.366, 18.46], [-5.114, -7.678, 18.39], [-4.101, -13.05, 18.391], [-3.067, -10.064, 20.776], [-3.581, -7.392, 20.776], [-4.096, -4.719, 20.776], [-1.009, -8.283, 20.776], [-1.524, -5.61, 20.776], [-2.038, -2.937, 20.776], [1.048, -6.501, 20.776], [0.534, -3.828, 20.776], [0.019, -1.155, 20.776], [-2.038, -7.095, 23.043], [-2.552, -4.422, 23.043], [-1.524, -9.767, 23.043], [0.019, -5.313, 23.043], [-0.495, -2.64, 23.043], [0.534, -7.986, 23.043], [-4.096, -8.876, 23.043], [-4.61, -6.204, 23.043], [-3.581, -11.549, 23.043]]}, "structure_relaxed_by_DFT": {"cell_angstrom": [[-6.172, -5.346, 0.0], [1.543, -8.018, 0.0], [0.0, 0.0, 28.543]], "elements": ["B", "B", "B", "B", "B", "B", "B", "B", "B", "B", "B", "B", "B", "B", "Ta", "Ta", "Ta", "Ta", "Ta", "Ta", "Ta", "B", "B", "B", "B", "B", "B", "B", "B", "B", "B", "B", "B", "B", "B", "Ta", "Ta", "Ta", "Ta", "Ta", "Ta", "Ta", "B", "B", "B", "B", "B", "B", "B", "B", "B", "B", "B", "B", "B", "B", "Ta", "Ta", "Ta", "Ta", "Ta", "Ta", "Ta", "Pt", "Pt", "Pt", "Pt", "Pt", "Pt", "Pt", "Pt", "Pt", "Pt", "Pt", "Pt", "Pt", "Pt", "Pt", "Pt", "Pt", "Pt", "Pt", "Pt", "Pt", "Pt", "Pt", "Pt", "Pt", "Pt", "Pt", "Pt", "Pt", "Pt", "Pt", "Pt", "Pt", "Pt", "Pt", "Pt"], "positions_angstrom": [[-3.087, -8.909, 5.5], [-4.63, -6.236, 5.5], [-1.544, -6.236, 5.5], [-3.087, -3.564, 5.5], [-0.0, -3.564, 5.5], [-0.0, -8.909, 5.5], [-4.63, -11.582, 5.5], [-1.543, -9.8, 5.5], [-3.086, -7.128, 5.5], [0.0, -7.128, 5.5], [-1.543, -4.455, 5.5], [-4.629, -9.8, 5.5], [0.0, -1.782, 5.5], [-4.629, -4.455, 5.5], [-3.086, -10.691, 7.149], [-4.629, -8.018, 7.149], [-1.543, -8.018, 7.149], [-3.086, -5.346, 7.149], [0.0, -5.346, 7.149], [-1.543, -2.673, 7.149], [0.0, -0.0, 7.149], [-3.086, -8.909, 8.772], [-4.629, -6.236, 8.772], [-1.543, -6.236, 8.772], [-3.086, -3.564, 8.772], [0.0, -3.564, 8.772], [0.0, -8.909, 8.772], [-4.629, -11.582, 8.772], [-1.543, -9.8, 8.772], [-3.086, -7.127, 8.772], [0.0, -7.127, 8.772], [-1.543, -4.455, 8.772], [-4.629, -9.8, 8.772], [0.0, -1.782, 8.772], [-4.629, -4.455, 8.772], [-3.09, -10.688, 10.419], [-4.635, -8.02, 10.42], [-1.539, -8.018, 10.419], [-3.085, -5.349, 10.42], [0.0, -5.347, 10.405], [-1.545, -2.678, 10.42], [0.001, 0.003, 10.42], [-3.092, -8.9, 12.073], [-4.63, -6.238, 12.039], [-1.54, -6.237, 12.071], [-3.094, -3.574, 12.074], [-0.002, -3.572, 12.077], [0.011, -8.912, 12.075], [-4.634, -11.581, 12.076], [-1.544, -9.8, 12.04], [-3.082, -7.137, 12.074], [0.0, -7.123, 12.073], [-1.54, -4.458, 12.073], [-4.636, -9.802, 12.076], [-0.011, -1.782, 12.073], [-4.626, -4.444, 12.075], [-3.077, -10.634, 13.639], [-4.671, -7.984, 13.64], [-1.502, -8.052, 13.636], [-3.096, -5.395, 13.635], [-0.006, -5.354, 13.651], [-1.596, -2.695, 13.636], [1.594, -8.005, 13.638], [-2.098, -7.006, 15.889], [-2.505, -4.338, 15.889], [-1.53, -9.777, 15.781], [0.016, -5.308, 16.147], [-0.398, -2.635, 15.893], [0.414, -7.98, 15.897], [-4.046, -8.977, 15.899], [-4.616, -6.213, 15.788], [-3.64, -11.654, 15.903], [-2.552, -8.584, 18.256], [-3.087, -5.898, 18.28], [-2.05, -11.256, 18.255], [-0.521, -6.821, 18.35], [-1.024, -4.104, 18.351], [0.01, -9.483, 18.254], [-4.591, -10.375, 18.353], [-5.11, -7.692, 18.28], [-4.111, -13.063, 18.286], [-3.069, -10.059, 20.627], [-3.584, -7.386, 20.627], [-4.098, -4.713, 20.627], [-1.012, -8.277, 20.627], [-1.526, -5.604, 20.627], [-2.041, -2.931, 20.627], [1.046, -6.495, 20.627], [0.531, -3.822, 20.627], [0.017, -1.149, 20.627], [-2.041, -7.089, 22.893], [-2.555, -4.416, 22.893], [-1.526, -9.762, 22.893], [0.017, -5.307, 22.893], [-0.498, -2.634, 22.893], [0.531, -7.98, 22.893], [-4.098, -8.871, 22.893], [-4.612, -6.198, 22.893], [-3.584, -11.544, 22.893]]}, "work_of_adhesion_is_capped": "The calculated work to part is larger than the metal's own work of cohesion, so the work of adhesion is the latter. The work to part is the interface's, and a margin of under about 0.1 J/m² doesn't settle which would break first.", "notes_on_the_results": {"warnings": ["By PET-MAD's energies of known phases, these two would react, by 0.21 eV an atom. This is their contact before any new phase has grown."]}, "run_times": ["search of a film's placings with PET-MAD (99 atoms): 35 s on 16 vCPUs (AMD EPYC).", "r²SCAN+rVV10 relaxation of a slab, 5 runs (36 to 99 atoms): 26 to 271 s each on 16 vCPUs (AMD EPYC, Intel Xeon)."]}